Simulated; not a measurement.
{"formula": "C4H4CuIN2S", "space_group": "P-1", "property": "orbital make-up of the electronic states", "method": {"name": "r²SCAN+rVV10, with Löwdin's projections of the states", "program": "our DFT code", "known_error": "In our tests on 61 crystals, our DFT code and VASP agreed within 0.05 eV on a centre and 1 point on a share nine times in ten, but another choice of orbitals often changes a share by 10 to 60% of itself, and typically moves a centre by 0.1 eV, or by 0.3 for an early metal's d and 0.7 for a metal's p."}, "notes": ["Our DFT code projects the states on free atoms' orbitals, made orthogonal by Löwdin's method, and our own script averages over energy, so counts and shares are approximate.", "A shell's centre is the mean energy of the middle 80% of its filled states, over all its element's atoms, and its marks are the means around their 10% and 90% points. Its count includes its share of the bonds, so a formally empty shell has one too.", "Energies are from the valence-band top, and states are counted down to −12 eV. A shell may have gaps between its marks, so its centre is a mean and needn't be a level. Weight in a distant band can pull a mark far out, and the centre too.", "The shares of the highest filled and the lowest empty state are means over any states that are degenerate with them. Those within 0.3 eV can differ, since a flatter band nearby can outweigh that state.", "The rest of the states lies in shells that aren't named, such as most elements' outer s, or in no orbital, as between the atoms. Most metals' empty p shells aren't projected on, so their neighbours' counts and shares take in part of that weight.", "These states are calculated without spin–orbit coupling, which would split I 5p.", "The remaining notes are on the crystal's structure and ground state.", "r²SCAN binds monovalent Cu in halides too weakly against divalent Cu and the metal, by 0.3 to 0.5 eV for each Cu atom in our tests against measurement. So it makes the real CuCl, CuBr and CuI unstable, and halides with less Cu too stable.", "r²SCAN+rVV10 puts Cu's and Ag's filled d levels too high, so such a compound's gap is typically 0.6 to 1.1 eV too narrow, and can close."], "caution": "Some of these results are doubtful; see the notes after them.", "structure": {"cell": {"a": 7.134, "b": 7.879, "c": 13.991, "alpha": 75.2, "beta": 81.59, "gamma": 64.33}, "sites": [["Cu", "2i", 0.1519, 0.1822, 0.2514], ["Cu", "2i", 0.1631, 0.5201, 0.7098], ["C", "2i", 0.0476, 0.2295, 0.4752], ["C", "2i", 0.0774, 0.7257, 0.3608], ["C", "2i", 0.1941, 0.0666, 0.0655], ["C", "2i", 0.2448, 0.5596, 0.3978], ["C", "2i", 0.2563, 0.5063, 0.5001], ["C", "2i", 0.2657, 0.9561, 0.9937], ["C", "2i", 0.4337, 0.7822, 0.0161], ["C", "2i", 0.4551, 0.845, 0.1716], ["N", "2i", 0.0619, 0.1767, 0.5761], ["N", "2i", 0.117, 0.6058, 0.5628], ["N", "2i", 0.2819, 0.0139, 0.1523], ["N", "2i", 0.4764, 0.2674, 0.8973], ["H", "2i", 0.0477, 0.7855, 0.2829], ["H", "2i", 0.0602, 0.2046, 0.0529], ["H", "2i", 0.1806, 0.0488, 0.6054], ["H", "2i", 0.1922, 1.0044, 0.9236], ["H", "2i", 0.3593, 0.4736, 0.3498], ["H", "2i", 0.3841, 0.3755, 0.5341], ["H", "2i", 0.3515, 0.397, 0.8788], ["H", "2i", 0.5041, 0.6822, 0.9671], ["S", "2i", 0.2363, 0.0862, 0.407], ["S", "2i", 0.4172, 0.2212, 0.7241], ["I", "2i", 0.1163, 0.5256, 0.1421], ["I", "2i", 0.2659, 0.7653, 0.7631]], "relaxed_in": "r²SCAN+rVV10", "starting_structure": "a measured one from the Crystallography Open Database"}, "values": {"filled_shells": {"Cu 3d": {"electrons_per_atom": 9.8, "centre_eV": -1.44, "lower_mark_eV": -3.2, "upper_mark_eV": -0.4}, "C 2p": {"electrons_per_atom": 2.3, "centre_eV": -6.94, "lower_mark_eV": -10.2, "upper_mark_eV": -3.6}, "N 2p": {"electrons_per_atom": 3.1, "centre_eV": -6.93, "lower_mark_eV": -10.6, "upper_mark_eV": -3.3}, "H 1s": {"electrons_per_atom": 0.6, "centre_eV": -7.96, "lower_mark_eV": -10.7, "upper_mark_eV": -5.3}, "S 3p": {"electrons_per_atom": 4.3, "centre_eV": -3.38, "lower_mark_eV": -6.8, "upper_mark_eV": -0.9}, "I 5p": {"electrons_per_atom": 5.6, "centre_eV": -2.34, "lower_mark_eV": -3.7, "upper_mark_eV": -0.6}}, "shares_within_0.3_eV_of_the_valence_band_top_percent": {"Cu 3d": 61, "I 5p": 15, "S 3p": 14, "N 2p": 4, "C 2p": 1, "the rest": 5}, "shares_within_0.3_eV_of_the_conduction_band_bottom_percent": {"C 2p": 63, "N 2p": 27, "Cu 3d": 2, "I 5p": 1, "S 3p": 1, "the rest": 4}, "shares_of_the_highest_filled_state_percent": {"Cu 3d": 59, "I 5p": 16, "S 3p": 16, "N 2p": 3, "C 2p": 1, "the rest": 4}, "shares_of_the_lowest_empty_state_percent": {"C 2p": 62, "N 2p": 28, "Cu 3d": 4, "S 3p": 1, "I 5p": 1, "the rest": 4}}, "ground_state": {"method": "r²SCAN+rVV10", "program": "our DFT code", "energy_above_hull_meV_per_atom": 225, "magnetic_order": "none"}, "notes_on_the_results": {"notes": ["What a shell has below the lowest energy that is counted, as in the 2s bands of N, O and F, is left out, so its count can be short. That limit may run through a band here, so the marks and centres of C 2p, N 2p and H 1s may depend on it."]}, "run_times": {"this_property": ["Our DFT code, r²SCAN+rVV10 single point with density of states (52 atoms, 75 k-points, 288-point k-mesh for the density of states): 3.2 min on 16 vCPUs (AMD EPYC)."]}}